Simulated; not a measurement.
{"formula": "InGeSbO6", "space_group": "P4_2nm", "property": "Mössbauer parameters", "of": {"nucleus": "121Sb"}, "method": {"name": "r²SCAN", "program": "dft", "known_error": "In our tests its isomer shifts missed 16 measured ones by 0.5 mm/s on average, and its quadrupole couplings missed 83 measured ones of various elements, three of them Sb's, by 10% in the median."}, "notes": ["The parameters are for atoms at rest. Velocities are for the γ ray of 37.13 keV. The coupling is eQVzz, for the ground level's tabulated quadrupole moment Q of −543 mb (Stone, IAEA, INDC(NDS)-0833, 2021).", "The isomer shift is against InSb, from the density at the nucleus by a straight line that is fitted to the measured shifts of 16 sites. In our tests that line put InSb itself at +0.47 mm/s, and not at zero. How well it ranks similar crystals hasn't been tested.", "Spin–orbit coupling is left out, which can move the gradients at and beside In and Sb. In our tests it moved some heavy elements' by next to nothing, and Bi's in Bi₂Se₃ by over half.", "The remaining notes are on the crystal's structure and ground state.", "The gap of an oxide of Zn, Cd, In or tetravalent Sn in r²SCAN is often half the real one."], "structure": {"cell": {"a": 4.662, "c": 9.251}, "sites": [["In", "2a", 0, 0, 0], ["Ge", "2a", 0, 0, 0.332], ["Sb", "2a", 0, 0, 0.667], ["O", "4c", 0.1801, 0.1801, 0.4937], ["O", "4c", 0.1976, 0.1976, 0.1817], ["O", "4c", 0.2089, 0.2089, 0.8224]], "relaxed_in": "r²SCAN", "starting_structure": "a calculated one from the Alexandria database"}, "values": {"sites": {"Sb": {"isomer_shift_mm_per_s": 8.26, "quadrupole_coupling_mm_per_s": 1.81, "Vzz_1e21_V_per_m2": -4.14, "asymmetry": 0.18, "Vzz_axis": "along c"}}}, "ground_state": {"method": "r²SCAN", "program": "dft", "energy_above_hull_meV_per_atom": 46, "magnetic_order": "none"}, "notes_on_the_results": {"notes": ["By Löwdin's projections, Sb's valence shell holds 0.97 s and 1.73 p electrons, of which the p orbital along the axis of Vzz holds 0.57 electrons, and the two across it 0.58 each on average. These counts move charge from anions to cations, so they compare only between sites with like neighbours, and to about 0.03 electron. In our tests an imbalance of under 0.2 electron followed the gradient poorly. In a few test crystals an s electron was worth about −19 mm/s of shift, and a p electron +1."]}, "run_times": {"this_property": ["r²SCAN single point with electric field gradients (18 atoms, 192 k-points): 21 s on 4 vCPUs (AMD EPYC).", "r²SCAN single point (18 atoms, 192 k-points): 30 s on 4 vCPUs (AMD EPYC).", "Together these used 3.4 vCPU-minutes."]}}